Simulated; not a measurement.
{"formula": "BaWO4", "space_group": "P2_1/c", "property": "electric field gradients and quadrupole couplings", "method": {"name": "r²SCAN", "program": "dft", "known_error": "In our tests on 74 crystals, 83 quadrupole couplings of various elements lay typically 10% from the measured ones, and within 25% four times in five, though small ones can be far off."}, "notes": ["The gradients are for atoms at rest. Vzz is the tensor's principal value of largest size. A coupling is the size of eQVzz/h, for the isotope's tabulated quadrupole moment Q (Stone, IAEA, INDC(NDS)-0833, 2021). A site's number counts its element's sites in the structure's order.", "Spin–orbit coupling is left out, which can move the gradients at and beside W. In our tests it moved some heavy elements' by next to nothing, and Bi's in Bi₂Se₃ by over half.", "We haven't compared a gradient at W1 and W2 with measurement, so the known error doesn't cover it.", "The remaining notes are on the crystal's structure and ground state.", "A real form can lie above another if it is made at high pressure or temperature. DFT can also misrank two forms, as r²SCAN puts rutile above anatase, and hcp Co above bcc.", "In a wide-gap oxide of Ti, V, Nb, Ta, Mo or W, the gap in r²SCAN is typically 0 to 15% below the measured edge of absorption, by our tests."], "caution": "Some of these results are doubtful; see the notes after them.", "values": {"sites": {"Ba1": {"Vzz_1e21_V_per_m2": 4.21, "asymmetry": 0.73, "isotope": "137Ba", "quadrupole_coupling_size_MHz": 24.0, "highest_NQR_line_MHz": 13.0}, "Ba2": {"Vzz_1e21_V_per_m2": 12.6, "asymmetry": 0.67, "isotope": "137Ba", "quadrupole_coupling_size_MHz": 71.9, "highest_NQR_line_MHz": 38.5}, "W1": {"Vzz_1e21_V_per_m2": -26.6, "asymmetry": 0.48}, "W2": {"Vzz_1e21_V_per_m2": 30.0, "asymmetry": 0.7}, "O1": {"Vzz_1e21_V_per_m2": 3.14, "asymmetry": 0.64, "Vzz_axis": "at 39° to its shortest bond (to W)", "isotope": "17O", "quadrupole_coupling_size_MHz": 1.95, "highest_NQR_line_MHz": 0.547}, "O2": {"Vzz_1e21_V_per_m2": -1.81, "asymmetry": 0.74, "Vzz_axis": "at 68° to its shortest bond (to W)", "isotope": "17O", "quadrupole_coupling_size_MHz": 1.12, "highest_NQR_line_MHz": 0.309}, "O3": {"Vzz_1e21_V_per_m2": 3.64, "asymmetry": 0.82, "Vzz_axis": "at 20° to its shortest bond (to W)", "isotope": "17O", "quadrupole_coupling_size_MHz": 2.25, "highest_NQR_line_MHz": 0.614}, "O4": {"Vzz_1e21_V_per_m2": 1.56, "asymmetry": 0.73, "Vzz_axis": "at 89° to its shortest bond (to W)", "isotope": "17O", "quadrupole_coupling_size_MHz": 0.967, "highest_NQR_line_MHz": 0.267}, "O5": {"Vzz_1e21_V_per_m2": 4.7, "asymmetry": 0.59, "Vzz_axis": "at 27° to its shortest bond (to W)", "isotope": "17O", "quadrupole_coupling_size_MHz": 2.91, "highest_NQR_line_MHz": 0.824}, "O6": {"Vzz_1e21_V_per_m2": -2.73, "asymmetry": 0.88, "Vzz_axis": "at 69° to its shortest bond (to W)", "isotope": "17O", "quadrupole_coupling_size_MHz": 1.69, "highest_NQR_line_MHz": 0.455}, "O7": {"Vzz_1e21_V_per_m2": 0.67, "asymmetry": 0.66, "Vzz_axis": "at 68° to its shortest bond (to W)", "isotope": "17O", "quadrupole_coupling_size_MHz": 0.414, "highest_NQR_line_MHz": 0.116}, "O8": {"Vzz_1e21_V_per_m2": -2.47, "asymmetry": 0.85, "Vzz_axis": "at 78° to its shortest bond (to W)", "isotope": "17O", "quadrupole_coupling_size_MHz": 1.53, "highest_NQR_line_MHz": 0.415}}}, "structure": {"cell": {"a": 7.513, "b": 7.168, "c": 14.758, "beta": 116.23}, "sites": [["Ba", "4e", -0.0002, 0.1539, 0.1574], ["Ba", "4e", 0.4969, 0.5633, 0.8536], ["W", "4e", 0.0112, 0.1563, 0.4186], ["W", "4e", 0.4269, 0.5546, 0.5838], ["O", "4e", 0.1237, 0.0736, 0.5746], ["O", "4e", 0.1437, 0.7515, 0.7056], ["O", "4e", 0.1606, 0.1358, 0.974], ["O", "4e", 0.1779, 0.0232, 0.3875], ["O", "4e", 0.2235, 0.7264, 0.5465], ["O", "4e", 0.3797, 0.0856, 0.1718], ["O", "4e", 0.374, 0.1885, 0.83], ["O", "4e", 0.4223, 0.635, 0.4464]], "relaxed_in": "r²SCAN", "starting_structure": "a calculated one from the Materials Project"}, "ground_state": {"method": "r²SCAN", "program": "dft", "energy_above_hull_meV_per_atom": 35, "magnetic_order": "none"}, "notes_on_the_results": {"notes": ["By Löwdin's projections, O1's p orbital along the axis of Vzz holds 1.62 electrons, and the two across it 1.67 each on average; O3's p orbital along the axis of Vzz holds 1.57 electrons, and the two across it 1.67 each on average; O5's p orbital along the axis of Vzz holds 1.56 electrons, and the two across it 1.68 each on average. These counts move charge from anions to cations, so they compare only between sites with like neighbours, and to about 0.03 electron. In our tests an imbalance of under 0.2 electron followed the gradient poorly.", "Where the asymmetry is near 1, Vzz's sign and axis say little.", "The remaining notes are on the crystal's structure and ground state.", "The crystal lies 35 meV per atom above another structure of this formula, one from the Materials Project in space group I4_1/a."]}, "run_times": {"this_property": ["r²SCAN single point with electric field gradients (48 atoms, 60 k-points): 26 s on 16 vCPUs (AMD EPYC).", "r²SCAN single point (48 atoms, 60 k-points): 45 s on 16 vCPUs (AMD EPYC).", "Together these used 19 vCPU-minutes."]}}